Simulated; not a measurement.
{"formula": "V3Rh2Pt", "space_group": "P4/mmm", "property": "a calculation that gave no result", "of": {"calculation": "the spins' linear response", "settings": {"transition": "Néel", "functional": "r2SCAN"}}, "method": {"name": "the spins' linear response, for the crystal as relaxed in r²SCAN", "program": "dft"}, "notes": ["The remaining notes are on the crystal's structure and ground state.", "r²SCAN can give a metal moments that are too large, or that the real one lacks, and can choose the wrong order."], "structure": {"cell": {"a": 2.716, "c": 11.144}, "sites": [["V", "1a", 0, 0, 0], ["V", "2g", 0, 0, 0.3262], ["Rh", "2h", 0.5, 0.5, 0.1619], ["Pt", "1d", 0.5, 0.5, 0.5]], "relaxed_in": "r²SCAN", "starting_structure": "a calculated one from the Alexandria database"}, "ground_state": {"method": "r²SCAN", "program": "dft", "energy_above_hull_meV_per_atom": 45, "magnetic_order": "antiferromagnetic"}, "notes_on_the_results": {"notes": ["The calculation in r²SCAN gave no ordering temperature. The response couldn't be completed, as happens where a moment dies on the finer mesh or the state is unstable, so there are no values."]}, "run_times": {"this_calculation": ["r²SCAN single point (12 atoms, 100 k-points, spin-polarised, light settings): 25 s on 4 vCPUs (Intel Xeon).", "r²SCAN single point with exchange couplings, stopped by an error (12 atoms, 486 k-points, spin-polarised): 2.1 min on 16 vCPUs (AMD EPYC).", "Together these used 35 vCPU-minutes."]}}